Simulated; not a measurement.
{"step": "SiCl2I2* → SiCl2I* + I*", "face": "IrSi(011)", "about": "Part of a network of reactions for the thermal atomic layer deposition of IrSi on itself. The slab was cut from the crystal at rev-vdW-DF2's lattice (a = 5.556, b = 3.295, c = 6.265 Å), and is 7.4 Å thick, with its lowest 50% of atoms held and Si outermost. In rev-vdW-DF2 it had the lowest surface energy, by only 1 to 3%, of 38 endings of 9 low-index faces that aren't polar, each in its smallest cell, at chemical potentials midway between those of the film's equilibria with its two neighbouring solids. In rev-vdW-DF2's tests of this slab with Cl, CO and an adatom, a finer k-mesh than the energies' moved an energy of adsorption by up to 0.03 eV (1.6%), and more held layers by 0.07 eV (4.1%), where the percentages are of those energies' mean size.", "method": "Plane-wave PAW DFT in our DFT code. rev-vdW-DF2 made the structures and vibrations, from starts that learned potentials proposed, and r²SCAN+rVV10, optB88-vdW and RPBE are single points on those structures. optB88-vdW is close kin to rev-vdW-DF2, so their agreement shows little, and RPBE has no dispersion, so it binds large fragments too weakly. A star marks what is adsorbed. Each fragment is alone in its cell on a clean face, where a film that grows is crowded and rough. Energies are electronic, with no zero-point energy unless they say so. The slab is Ir48Si48, with its lowest 48 atoms held, in a cell of 1.57 nm² by 27.5 Å, with a dipole correction. Its k-mesh is 2×2 shifted for structures and 2×2 shifted for energies, which are extrapolated from a Gaussian smearing of 0.2 eV. Each energy had a search for lower electronic states. rev-vdW-DF2's also tested for a magnet, and the other methods have spin only where it found one. Wavenumbers are with the slab held still, so by the reduced mass the stretch of a bond to one of its atoms is too low, by up to about half where that atom is much the lighter. Reactants and products are each at their lowest found, and apart, from runs that aren't among those timed here. For a metal complex that any cycle doses, a whole silane, H2, O2, O3 and N2O, that is only among the forms in which it lands from the gas. Free molecules and solids were relaxed in rev-vdW-DF2 too, in cells and meshes of their own, and each method has one cutoff for them and the slab. Atoms count as bonded within 1.22 times the sum of their covalent radii plus 0.1 Å, and hollows of different stacking aren't told apart.", "search": "The learned potential PET-MAD began 18 scans and 40 guesses with the bonds half made, and refined the lowest, which it also tried at 24 other places. Another learned potential climbed from 32 copies of the lowest tops. DFT tried 3 of the lowest paths, and a lower one may exist. Moves between sites and conformers are taken to be faster than the step. One calculator jumped between all these structures, which is the likely cause of any warning on its trajectory's energy.", "known_errors": ["Against 15 barriers of small molecules on Ru, Rh, Ir and NiAl, derived from measurements (three are those of functionals that match molecular beams, one of them RPBE), the mean absolute error was 0.41 eV (46% of the mean size) in rev-vdW-DF2, 0.50 (55%) in r²SCAN+rVV10, 0.35 (39%) in optB88-vdW and 0.16 (18%) in RPBE. On average rev-vdW-DF2 put the 7 from the gas 0.56 eV (77%) too low, the 5 splittings on the surface 0.29 eV (31%) too low and the 3 recombinations 0.28 eV (22%) too high. In rev-vdW-DF2, 29 differences between them of over 0.2 eV (0.87 on average) were 58% off, and 86% had the right sign. So rev-vdW-DF2 missed our pass mark (0.2 eV and 25%, with differences under 50% off and 85% right in sign). RPBE met it. Trends between faces are barely tested. No measured case had a halogen, a precursor or a large ligand, or was on Mo or a silicide.", "A random 162 steps were searched again on PET-MAD alone, about three times as hard and from another seed. In rev-vdW-DF2 its top was over 0.1 eV lower (about 14% of a typical barrier) in 24, and that much higher in 11. Only 10 of the lower ones were converged saddles that lead to the products, and those were at most 0.5 eV lower.", "As a test of the program alone, VASP made r²SCAN+rVV10 single points on the same structures for 1099 steps of smaller fragments without spin. Its barriers differed from our DFT code's by a mean 0.004 eV (0.6% of their mean size), and by at most 0.03."], "outcome": "The top is a saddle that was converged on DFT's forces, with a negative curvature along its mode. DFT relaxations from its two sides gave the structures before and after it. Those could stop at 0.05 eV/Å, so either may be a shelf and no true minimum. It's the highest point of a path of several stages, not all of which DFT followed. This stage only stretches the bond past its limit, and the step then ends over a later saddle, 0.03 eV lower in rev-vdW-DF2.", "top_above_the_reactants_eV": {"rev-vdW-DF2": 0.09, "r²SCAN+rVV10": 0.15, "optB88-vdW": 0.12, "RPBE": 0.19, "range": "0.10 eV, 73% of their mean size (0.06 eV without RPBE)"}, "top_above_the_free_molecule_eV": {"rev-vdW-DF2": -0.74, "r²SCAN+rVV10": -0.73, "optB88-vdW": -0.75, "RPBE": 0.48, "range": "1.23 eV, 182% of their mean size (0.02 eV without RPBE)", "signs": "differ, but only by RPBE's"}, "reaction_energy_eV": {"rev-vdW-DF2": -1.77, "r²SCAN+rVV10": -2.02, "optB88-vdW": -1.74, "RPBE": -1.61, "range": "0.41 eV, 23% of their mean size (0.28 eV without RPBE)", "signs": "agree"}, "rates": {"about": "By transition-state theory, at kT/h over the highest in free energy of the top and the two sides, with no tunnelling, diffusion or count of equivalent paths. Where two fragments meet, a constant is per site, and is to be multiplied by both coverages. The adsorbate's atoms vibrate harmonically on a rigid slab, with imaginary modes and those under 50 cm⁻¹ raised to that, which understates the entropy of what is loosely bound.", "°C": [200, 300, 400], "forward": {"rev-vdW-DF2_zero_point_change_to_the_top_eV": -0.02, "rev-vdW-DF2_prefactor_over_the_top_at_300_°C_per_s": "2.9e+12", "log10_rate_constant_per_s": {"rev-vdW-DF2": [11.7, 11.8, 11.9], "r²SCAN+rVV10": [11.0, 11.3, 11.5], "optB88-vdW": [11.3, 11.5, 11.7], "RPBE": [10.6, 10.9, 11.2], "range": [1.1, 0.9, 0.7], "range_without_RPBE": [0.7, 0.5, 0.4]}}, "backward": {"rev-vdW-DF2_zero_point_change_to_the_top_eV": -0.02, "rev-vdW-DF2_prefactor_over_the_top_at_300_°C_per_s": "7.6e+12", "log10_rate_constant_per_s": {"rev-vdW-DF2": [-6.7, -3.3, -0.9], "r²SCAN+rVV10": [-10.1, -6.1, -3.2], "optB88-vdW": [-6.8, -3.4, -0.9], "RPBE": [-6.1, -2.8, -0.4], "range": [4.0, 3.3, 2.8], "range_without_RPBE": [3.4, 2.8, 2.3]}}, "from_the_gas": {"about": "Of an ideal gas that is trapped at every collision, and then either leaves or takes this step, on 15 sites a nm².", "collisions_per_site_and_s_at_10_Pa": [4300.0, 3900.0, 3600.0], "log10_chance_per_collision": {"rev-vdW-DF2": [0.0, 0.0, -0.1], "r²SCAN+rVV10": [0.0, 0.0, -0.1], "optB88-vdW": [0.0, 0.0, 0.0], "RPBE": [-10.1, -9.0, -8.2], "range": [10.1, 9.0, 8.2], "range_without_RPBE": [0.0, 0.0, 0.1]}}}, "in_rev-vdW-DF2": {"apart": {"SiCl2I2*": "I to 1 Si; I to 1 Ir", "SiCl2I*": "Si to 1 Ir; I to 1 Si", "I*": "I to 1 Si"}, "along_the_path": {"before": {"eV_against_the_top_on_the_structures_mesh": -0.03, "parting_Si2–I4_Å": 2.52, "bonded": "I to 1 Ir"}, "top": {"eV_against_the_top_on_the_structures_mesh": 0.0, "parting_Si2–I4_Å": 2.7, "bonded": "I to 2 Ir; I to 1 Si"}, "after": {"eV_against_the_top_on_the_structures_mesh": -0.27, "parting_Si2–I4_Å": 3.41, "bonded": "Cl to 1 Si; I to 2 Ir and 1 Si; I to 1 Si"}}, "at_the_top": {"bonds_to_the_slab_Å": {"I4–Ir(s)": [2.8, 3.04], "I5–Si(s)": [2.88]}, "own_bonds_Å": {"Cl1–Si2": 2.08, "Si2–Cl3": 2.12, "Si2–I4": 2.7, "Si2–I5": 2.59}, "bader_charge_e": -0.12, "bader_charges_e": {"Cl1": -0.71, "Si2": 1.65, "Cl3": -0.7, "I4": -0.06, "I5": -0.3}, "work_function_eV": {"clean": 4.95, "with_it": 4.81}, "d_band_centre_of_the_bonded_atoms_when_clean_eV": -2.11, "largest_move_of_a_slab_atom_Å": 0.14, "wavenumbers_cm-1": "34i 21 29 37 48 59 76 81 97 105 120 184 296 432 509", "structure_Å": "Cl1 0.00 0.00 5.62; Si2 0.06 0.05 3.55; Cl3 0.49 -1.93 2.94; I4 -1.77 1.14 1.89; I5 2.16 1.41 2.91; Ir(s) -2.52 2.33 -0.81; Ir(s) -0.43 0.43 -0.46; Si(s) 1.60 1.56 0.09"}}, "notes": ["SiCl2I2* is taken as it lands from the gas, with no full bond from its Si to the slab. A form with one may be much lower, and may be the one in which it lands on another face.", "In RPBE the reactant lies above the free molecule at this structure, so that method's rates here mean little."], "run_times": ["a search for a fragment's poses with the learned potential PET-MAD (101 atoms): 477 s on 16 vCPUs (AMD EPYC).", "a search for a step's saddles with the learned potential PET-MAD (101 atoms): 1,411 s on 16 vCPUs (AMD EPYC).", "rev-vdW-DF2 search for a saddle and its ends in our DFT code, with the learned potential PET-MAD choosing the steps, 3 runs (101 atoms): 1,115 to 2,635 s each on 16 vCPUs (AMD EPYC, Intel Xeon).", "rev-vdW-DF2 relaxation of a slab in our DFT code (96 atoms): 55 s on 16 vCPUs (AMD EPYC).", "rev-vdW-DF2 single point on a slab in our DFT code, with a search for lower electronic states, 3 runs (96 to 101 atoms): 26 to 461 s each on 16 vCPUs (AMD EPYC, Intel Xeon).", "r²SCAN+rVV10 single point on a slab in our DFT code, with a search for lower electronic states, 2 runs (96 to 101 atoms): 158 to 161 s each on 16 vCPUs (AMD EPYC).", "optB88-vdW single point on a slab in our DFT code, with a search for lower electronic states, 2 runs (96 to 101 atoms): 31 to 90 s each on 16 vCPUs (AMD EPYC, Intel Xeon).", "RPBE single point on a slab in our DFT code, with a search for lower electronic states, 2 runs (96 to 101 atoms): 26 to 69 s each on 16 vCPUs (AMD EPYC, Intel Xeon).", "searches for saddles and their ends with a learned potential, and not DFT (101 atoms): 12 s on one shared H100.", "rev-vdW-DF2 force constants of an adsorbate by finite differences in our DFT code (101 atoms): 737 s on 16 vCPUs (AMD EPYC)."]}